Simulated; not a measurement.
{"formula": "Ni8Zn2As", "space_group": "Immm", "property": "relaxed structure and formation energy", "method": {"name": "r²SCAN", "program": "dft", "known_error": "On magnetic metals in our tests, it missed measured formation enthalpies by 0.08 eV per atom and volumes by 2% on average. Its competing phases and elements may have used any of our builds. Put on one zero, their energies agreed within 0.13 meV per atom in nine of ten, but about one magnetic run in fifty ended in another state."}, "notes": ["A learned potential took the relaxation's first steps, and DFT finished it. No distortion of lower symmetry was looked for, except any that an order of spins or orbitals brings, so the crystal may be unstable against one.", "The hull is built from a list of measured and predicted phases of these elements, in the same method. Most of those were relaxed by a learned potential and then loosely by DFT, which in a few left the potential's cell as it was.", "In our tests the cohesive energies of 22 transition metals missed by 0.4 eV per atom on average, and a compound carries its elements' errors in proportion.", "The states at the Fermi level are averaged over about 0.1 eV.", "A label such as Ni1 counts that element's sites, in the structure's order.", "Our list of phases has no other structure of this formula, so none was compared."], "caution": "Some of these results are doubtful; see the notes after them.", "structure": {"cell": {"a": 4.052, "b": 5.183, "c": 12.128}, "sites": [["Ni", "4g", 0, 0.2575, 0], ["Ni", "4i", 0, 0, 0.1775], ["Ni", "8l", 0, 0.2408, 0.3516], ["Zn", "4j", 0.5, 0, 0.3191], ["As", "2b", 0, 0.5, 0.5]], "relaxed_in": "r²SCAN", "before_relaxation": {"source": "a calculated one from the Alexandria database", "space_group": "Immm", "cell": {"a": 4.103, "b": 5.253, "c": 12.275}, "sites": [["Ni", "4g", 0, 0.258, 0], ["Ni", "4i", 0, 0, 0.1776], ["Ni", "8l", 0, 0.2393, 0.3529], ["Zn", "4j", 0.5, 0, 0.3179], ["As", "2b", 0, 0.5, 0.5]]}}, "values": {"formation_energy_eV_per_atom": -0.074, "energy_above_hull_meV_per_atom": 88, "cohesive_energy_eV_per_atom": 3.99, "band_gap_eV": 0.0, "states_at_fermi_level_per_eV_per_atom": 0.75, "unenhanced_sommerfeld_coefficient_mJ_per_K2_per_mol_of_atoms": 1.76, "density_g_per_cm3": 8.8, "volume_Å3_per_atom": 11.58, "magnetic_order": "antiferromagnetic", "kind_of_order_is_decided_in_this_method": false, "net_moment_μB_per_formula_unit": 0.0, "dimensions_of_bonding": 3, "is_polar": false, "nearest_neighbours_Å": {"Ni–As": 2.25, "Ni–Zn": 2.41, "Ni–Ni": 2.45}, "neighbours": {"Ni1": "2 As at 2.43 Å, 8 Ni at 2.51 to 2.71 Å and 2 Zn at 2.53 Å", "Ni2": "8 Ni (2 at 2.45, 4 at 2.46 and 2 at 2.53 Å) and 4 Zn (2 at 2.59 and 2 at 2.66 Å)", "Ni3": "1 As at 2.25 Å, 3 Zn (2 at 2.41 and 1 at 2.47 Å) and 7 Ni at 2.45 to 2.71 Å", "Zn": "12 Ni at 2.41 to 2.66 Å [anticuboctahedron]", "As": "8 Ni (4 at 2.25 and 4 at 2.43 Å) [AsNi₈ cube]"}, "shortest_distances_of_other_pairs_Å": {"Zn–Zn": 3.69}, "lowest_mixture_of_other_formulas": [{"formula": "NiZn", "space_group": "P4/mmm", "share_of_atoms": 0.364, "formation_energy_eV_per_atom": -0.254, "structure_is_from": "the Materials Project"}, {"formula": "Ni", "share_of_atoms": 0.327}, {"formula": "Ni12As5", "space_group": "I4/m", "share_of_atoms": 0.309, "formation_energy_eV_per_atom": -0.224, "structure_is_by_analogy": true}], "energy_above_that_mixture_meV_per_atom": 88}, "notes_on_the_results": {"notes": ["The formation energy is relative to ferromagnetic fcc Ni, hcp Zn and black As (not its usual form).", "The magnetic order is undecided, since the lowest states are too close to rank with confidence. DFT often gives a metal weak moments that the real one lacks, so this one's may not be real."]}, "run_times": {"relaxation_and_ground_state": ["The learned potential PET-OMat, first guess at the structure, which DFT may not use (11 atoms): 7 s on 4 vCPUs (AMD EPYC).", "r²SCAN single point, 8 runs (11 atoms): from 17 s (72 k-points, spin-polarised) to 67 s (288 k-points, spin-polarised, light settings) on 4 vCPUs (Intel Xeon), summing to 5.8 min.", "r²SCAN single point, 11 runs (spin-polarised): from 18 s (22 atoms, 144 k-points, light settings) to 2.0 min (22 atoms, 120 k-points, light settings) on 16 vCPUs, summing to 8.8 min.", "r²SCAN relaxation, 2 runs (spin-polarised, 5 steps): 17 s (11 atoms, 320 k-points) and 96 s (22 atoms, 384 k-points) on 16 vCPUs.", "r²SCAN single point with band energies (22 atoms, 384 k-points, bands at 177 k-points, spin-polarised): 91 s on 16 vCPUs (Intel Xeon).", "Together these used 3.7 vCPU-hours."]}}